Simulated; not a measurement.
{"formula": "La2SiO5", "space_group": "P2_1/c", "property": "point defect", "of": {"defect": "interstitial H"}, "method": {"name": "r²SCAN supercell at one k-point, searched from several starting structures in PBEsol, corrected for its size, and set against HSE06's band edges", "program": "VASP 6.6.1, with our DFT code for the band edges and the permittivity, and pydefect 0.10.1 for the correction", "known_error": "Hydrogen's levels were 0.07 eV from measured ones on average in eight semiconductors, though in wide gaps it came out deep where a shallow state is also seen; formation energies were 0.5 eV off for Schottky and Frenkel pairs, nearly all in halides, and a like calculation of neutral oxygen vacancies was 0.8 eV off."}, "notes": ["Charges from +1 to −3 were calculated, in a supercell of 64 atoms whose images lie 9.7 Å apart. There, at one mean-value k-point, away from Γ, VASP relaxed 17 defect structures with PBEsol, and then, with r²SCAN, the best at each charge that the defect held. A relaxation stops, often at its first step in the second functional, once it is predicted to gain under 4 meV more in the first or 8 meV in the second, and that gain is counted. One that runs out of steps may have up to 50 meV left. The size correction (after Kumagai and Oba) uses a static permittivity of 13.3 to 15.9 by axis.", "A charge more negative than −1 would be unusual for this defect, and isn't counted. Its last electrons may be trapped on the host's atoms beside it. Whether a charge more negative than −1 is stable isn't known, since that turns on an energy that this method can't give.", "Only its likeliest places were calculated, so a lower one may have been missed. Only the nearest neighbours are listed, so longer bonds may be left out. HSE06 often makes so wide a gap too narrow, by a few tenths of an eV or, in the widest, by over 2 eV, so levels may lie further from one edge or both than is given, and one just inside the true gap may be missed. The edges' error also passes into the formation energies of charged states, and of those with a shallow or localised carrier.", "The remaining notes are on the crystal's structure and ground state.", "The gap in r²SCAN is typically 20 to 30% too narrow, by our tests."], "caution": "Some of these results are doubtful; see the notes after them.", "structure": {"cell": {"a": 9.307, "b": 7.591, "c": 7.023, "beta": 108.86}, "sites": [["La", "4e", 0.0106, 0.125, 0.233], ["La", "4e", 0.3895, 0.1566, 0.0947], ["Si", "4e", 0.299, 0.5755, 0.0421], ["O", "4e", 0.112, 0.1269, 0.9531], ["O", "4e", 0.1207, 0.6313, 0.9944], ["O", "4e", 0.2916, 0.0725, 0.3674], ["O", "4e", 0.3656, 0.0372, 0.7515], ["O", "4e", 0.4087, 0.7412, 0.0529]], "relaxed_in": "r²SCAN", "starting_structure": "a calculated one from the Materials Project"}, "values": {"host_band_gap_eV": 6.24, "stable_charges": [1, -1], "further_charges_may_be_stable": true, "transition_levels": [{"charges": "+1/-1", "above_valence_band_eV": 3.88, "below_conduction_band_eV": 2.35}], "formation_energy_with_fermi_level_at_valence_band_top_eV": {"+1": -1.95, "-1": 5.82}, "formation_energy_with_fermi_level_in_mid_gap_eV": 1.17, "growth_for_these_energies": {"favours_the_defect": "most", "chemical_potentials_from_elements_at_0_K_eV": {"H": -0.71}, "in_equilibrium_with": ["H₂ gas at 1000 K and 1 bar"]}}, "ground_state": {"method": "r²SCAN", "program": "our DFT code", "energy_above_hull_meV_per_atom": 0, "magnetic_order": "none"}, "notes_on_the_results": {"notes": ["Aligned by the mean electrostatic potential, HSE06's valence-band top lies 0.71 eV below r²SCAN's, and its conduction-band bottom 0.40 eV above r²SCAN's, whose gap is 5.13 eV with the supercell's settings. Unless it is said below, a deep level stays put while those edges move, so its depth changes by that edge's shift.", "The level (+1/−1) takes more than one electron at once (negative U), and there the charge 0 lies 1.15 eV higher.", "At a charge of +1, it has 1 O at 1.03 Å. At a charge of −1, it has 3 La at 2.34 to 2.60 Å, 5 O at 2.37 to 2.59 Å and 1 Si at 2.64 Å. At a charge of −3, it has 1 Si at 1.62 Å and 1 La at 2.19 Å.", "Much of the conduction-band bottom lies on La, whose 4f levels r²SCAN misplaces, so the defect's levels are less sure than usual.", "These numbers aren't settled, and are only for information. With the Fermi level at the valence-band top, the formation energy came out at 12.17 eV at a charge of −2 and 18.28 eV at −3. Counted from the valence-band top, the runs put the level (−1/−3) at 6.23 eV.", "With the Fermi level at the valence-band top, the formation energy is 3.08 eV at a charge of 0. By these runs that charge is never stable.", "H₂ is taken as no richer than at 1000 K and 1 bar, and all else is at 0 K. Steam and hydrogen's other gaseous compounds are counted only as solids at 0 K, so in a crystal that hydrogen reduces easily the true formation energy is higher. With the Fermi level less than 1.95 eV above the valence-band top, or less than 0.41 eV below the conduction-band bottom, its energy is below zero, so it would form until it had pushed the Fermi level back.", "The remaining notes are on the crystal's structure and ground state.", "Learned potentials relaxed some other structures of this formula and put them higher, and DFT didn't calculate them, so one may still be lower."]}, "run_times": {"this_property": ["Our DFT code, r²SCAN single point (32 atoms, 24 k-points): 11 s on 4 vCPUs (AMD EPYC).", "Our DFT code, HSE06 single point with band energies (32 atoms, 12 k-points, bands at 4 k-points): 3.3 min on 16 vCPUs (AMD EPYC).", "Our DFT code, r²SCAN single point with band energies (32 atoms, 54 k-points, bands at 4 k-points): 13 s on 16 vCPUs (Intel Xeon).", "Our DFT code, r²SCAN DFPT Γ-point phonons, permittivity and Born charges with their ground state (32 atoms, 24 k-points, further k-points of its own for the field's response): 65 s on 16 vCPUs (AMD EPYC).", "pydefect, finite-size charge corrections, 19 runs: 2 to 3 s each on 4 vCPUs, summing to 49 s.", "Its runs, timed or not, include those on the perfect crystal, and any on an element, but not those behind its hull of competing phases."]}}